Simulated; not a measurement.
{"material": "amorphous SiO₂/largely crystalline HfO₂ with an oxide layer of 50% Al and 50% Ta", "family": "dipole layers between amorphous silica and largely crystalline hafnia", "design": {"dopant": "Ta", "codopant": "Al", "share": 50}, "added_cations_1e14_per_cm2": {"Al": 3.63, "Ta": 3.63}, "method": "Learned potentials made this structure. NEP89 quenched the two films, and PET-MAD relaxed them, and then, with every mass set to 25 u, melted the middle of the stack at 5000 K, held it at 3200 K for 4.5 ps, cooled it to 1400 K in 9 ps and then to 100 K, and relaxed it. r²SCAN at 500 eV (PAW, Γ point, dipole correction) then relaxed it for up to 12 steps, towards 0.12 eV/Å. Atoms tagged 0 stayed where the potentials put them, and those tagged 2 moved as one body. The undoped stacks' and crystalline oxides' values were calculated beforehand in the DFT code, with the same PAW files. A threshold shift is the vacuum step of a blank, which is the same stack with a layer of HfO₂, less this stack's.", "check_against_measurements": "This method missed its check: for six elements, differences between mean shifts were 0.32 V off, where 0.25 was allowed and predicting no change gives 0.44. That supports a large change's direction, and not its size. The other quantities are unchecked. Measured with Al alone, in other stacks: +40 mV for each 10¹⁴/cm² (Suarez-Segovia et al., IEEE Electron Device Letters), and +0.12 V for 0.56 nm of its oxide (Zheng et al., IEEE Transactions on Electron Devices, 2022).", "limits": "There is no silicon channel, gate metal or fixed charge, and the layer was put at the interface by hand. The potentials have no explicit long-range electrostatics. PET-MAD's energies favour large dipoles more than r²SCAN's do, so it probably exaggerates differences between layers. The slab's free faces can set its gap. The melt's height is fixed by an assumed volume for each oxide, which the added thickness mostly repeats.", "note": "This is one small glass. Its step scatters from glass to glass by 0.6 to 1.2 V, depending on the layer, so only the mean of many is a prediction. A state's shares are as the DFT code divides it among the atoms, and another division would give other shares.", "zero_of_the_shifts": "The blank only adds HfO₂ to HfO₂, which should shift nothing, yet its vacuum step lies 0.26 ± 0.05 V from that of the stack with no layer, for an unknown cause. So the zero of these shifts is unsure by about that much, and those from the blank were mostly more negative than the measured ones.", "threshold_shift_of_all_cells_V": {"mean": 0.101, "standard_error": 0.066, "cells": 125, "mean_from_the_stack_with_no_layer": 0.368}, "r2SCAN": {"vacuum_step_hafnia_less_silica_eV": -2.192, "slab_gap_eV": 3.427, "highest_filled_state_shares": {"Si": 0.0, "O": 0.96, "Hf": 0.02, "Ta": 0.0, "Al": 0.01}, "lowest_empty_state_shares": {"Si": 0.0, "O": 0.39, "Hf": 0.6, "Ta": 0.0, "Al": 0.01}, "threshold_shift_V": 0.684, "largest_force_left_eV_per_angstrom": 0.322, "dopants": {"Al": {"effective_coordination_number": 4.23, "oxygen_bond_angstrom": 1.823, "share_of_its_oxygens_on_Si": 0.13, "share_of_its_oxygens_on_Hf": 0.67}, "Ta": {"effective_coordination_number": 4.88, "oxygen_bond_angstrom": 1.936, "share_of_its_oxygens_on_Si": 0.16, "share_of_its_oxygens_on_Hf": 0.68}}, "Si_O_Si_bridges": 44, "oxygens_on_one_Si": 8, "O_O_bonds": 0}, "structure_from_the_learned_potentials": {"cell_angstrom": [10.5, 10.5, 29.0], "elements": "Si O O O O O O Si O Si O O Si O Si Si O O O O O O O Si O Si Si Si O Si O O Si O Si O O O Si Si O O O O O O Si Si O O O O O O Si Si O O O O O Si Si O O O O Si O Si O Si O Hf Hf O Hf Hf Hf O O Hf Hf O O Hf Hf O Hf O O O O O O O Hf O Hf Hf O O O Hf O O O O O O Hf O O Hf O O O Hf O O O Hf O O O Hf O Hf O O O O O O O Hf Hf O Hf Hf O O O O Ta O O O Al O Ta O O O O O Al Ta O O O Al Al O Ta O O O", "tags": "000101010101000101100110101010011100000101101001111000110010110010111110122221212221221211212122211112212211221111111222222112211121212112212111111111111111111111111111", "positions_angstrom": [[4.192, 7.309, 6.147], [10.113, 2.678, 6.823], [5.676, 0.878, 5.025], [2.889, 4.951, 11.574], [7.445, 2.252, 6.53], [4.152, 7.22, 12.034], [2.158, 2.069, 6.301], [5.717, 8.004, 11.872], [2.629, 6.923, 5.919], [0.706, 2.296, 13.976], [1.363, 6.406, 8.247], [2.702, 6.224, 14.23], [7.486, 5.762, 8.481], [6.693, 7.176, 8.368], [5.198, 10.013, 5.844], [8.309, 0.299, 9.653], [8.448, 8.192, 6.28], [7.678, 5.346, 9.999], [9.806, 6.91, 10.289], [10.499, 6.681, 5.88], [5.989, 3.708, 5.157], [2.745, 2.521, 10.916], [0.677, 8.906, 9.302], [3.377, 1.341, 7.097], [0.826, 1.085, 10.003], [1.363, 6.176, 6.62], [6.653, 0.177, 12.039], [5.959, 2.256, 5.907], [4.661, 2.108, 17.243], [1.162, 3.162, 6.983], [6.44, 9.789, 6.865], [8.907, 5.344, 12.21], [0.757, 7.282, 9.555], [9.393, 10.336, 10.739], [8.837, 1.728, 7.128], [5.156, 6.067, 5.787], [8.263, 9.516, 8.683], [6.666, 4.734, 7.527], [5.213, 7.354, 8.985], [1.301, 9.748, 13.395], [4.788, 8.552, 5.241], [2.65, 9.02, 13.838], [4.419, 6.071, 9.697], [4.737, 2.256, 7.007], [4.28, 3.281, 12.984], [1.644, 3.34, 8.538], [6.424, 5.077, 5.933], [5.734, 2.815, 13.429], [6.097, 7.734, 17.608], [1.324, 0.874, 13.569], [10.442, 9.297, 14.189], [8.926, 6.031, 7.798], [8.643, 1.626, 8.735], [3.774, 10.405, 6.513], [2.894, 3.497, 12.216], [8.442, 6.347, 11.057], [4.245, 7.67, 7.744], [7.83, 5.786, 5.432], [5.391, 8.342, 10.216], [1.404, 4.589, 6.296], [1.151, 9.54, 11.783], [0.451, 10.069, 10.448], [8.938, 6.659, 6.287], [8.978, 0.225, 6.515], [6.953, 0.466, 10.472], [2.813, 1.052, 8.594], [1.983, 7.072, 10.577], [2.012, 2.07, 9.556], [9.74, 2.736, 13.306], [3.351, 6.308, 10.907], [7.28, 7.37, 11.63], [8.029, 9.513, 7.073], [9.699, 0.49, 17.941], [9.609, 1.583, 23.549], [4.361, 9.416, 22.448], [0.862, 7.977, 23.972], [6.11, 1.581, 23.549], [8.539, 9.572, 14.631], [9.609, 6.832, 23.547], [4.553, 9.624, 20.343], [2.611, 8.3, 22.155], [7.859, 9.419, 22.451], [2.61, 6.829, 23.545], [4.499, 1.786, 19.836], [0.857, 5.537, 23.914], [0.86, 4.166, 22.446], [9.453, 6.493, 19.884], [7.855, 5.539, 23.921], [2.84, 0.36, 19.822], [2.562, 9.648, 18.259], [7.861, 2.731, 23.975], [8.19, 0.706, 15.66], [6.11, 3.052, 22.159], [1.09, 6.834, 19.934], [7.861, 7.98, 23.975], [4.359, 7.978, 23.973], [7.859, 4.169, 22.449], [0.99, 9.72, 20.268], [6.139, 3.871, 16.35], [6.386, 0.999, 19.955], [0.514, 8.101, 16.831], [2.61, 3.049, 22.154], [4.358, 2.728, 23.973], [6.132, 0.844, 16.508], [7.855, 0.29, 23.923], [9.598, 0.33, 21.964], [2.693, 4.168, 18.59], [7.44, 7.025, 19.96], [0.862, 2.728, 23.973], [2.606, 0.325, 21.963], [2.94, 5.869, 19.773], [5.682, 4.293, 18.315], [4.719, 6.886, 19.852], [6.031, 8.479, 19.377], [6.157, 10.354, 18.348], [9.983, 3.164, 18.28], [8.179, 3.594, 15.586], [0.861, 9.416, 22.447], [9.609, 8.304, 22.16], [6.105, 0.329, 21.963], [0.857, 0.287, 23.916], [4.36, 4.167, 22.446], [2.607, 5.575, 21.962], [9.745, 8.362, 19.134], [4.384, 4.402, 20.394], [6.11, 6.829, 23.548], [6.104, 5.578, 21.961], [9.54, 10.344, 19.697], [0.374, 2.347, 15.557], [0.407, 4.126, 20.307], [4.36, 0.286, 23.919], [8.255, 7.79, 15.576], [6.111, 8.302, 22.16], [7.619, 9.684, 20.308], [9.598, 5.579, 21.962], [6.172, 5.408, 19.871], [9.228, 2.104, 16.687], [9.61, 3.053, 22.16], [2.61, 1.58, 23.546], [9.851, 6.498, 16.319], [4.36, 5.536, 23.918], [2.695, 6.936, 18.029], [7.999, 4.421, 20.309], [9.264, 5.828, 18.092], [8.685, 4.235, 13.748], [6.286, 9.562, 15.522], [4.17, 7.511, 15.742], [9.649, 5.532, 14.636], [9.254, 3.23, 19.906], [5.656, 7.606, 13.712], [6.151, 7.583, 15.684], [1.73, 3.373, 13.328], [7.891, 10.132, 12.912], [4.126, 4.578, 16.122], [7.225, 2.269, 17.486], [6.176, 1.609, 12.524], [4.254, 3.146, 18.632], [2.904, 5.941, 16.035], [5.507, 9.584, 12.259], [1.119, 5.474, 16.445], [5.768, 2.31, 14.985], [1.149, 3.351, 18.856], [3.733, 7.65, 13.856], [8.302, 1.72, 20.056], [1.304, 8.286, 18.476], [6.576, 5.736, 15.828], [6.792, 4.036, 13.348], [1.678, 1.779, 19.277]]}, "structure_after_r2SCAN": {"cell_angstrom": [10.5, 10.5, 29.0], "elements": "Si O O O O O O Si O Si O O Si O Si Si O O O O O O O Si O Si Si Si O Si O O Si O Si O O O Si Si O O O O O O Si Si O O O O O O Si Si O O O O O Si Si O O O O Si O Si O Si O Hf Hf O Hf Hf Hf O O Hf Hf O O Hf Hf O Hf O O O O O O O Hf O Hf Hf O O O Hf O O O O O O Hf O O Hf O O O Hf O O O Hf O O O Hf O Hf O O O O O O O Hf Hf O Hf Hf O O O O Ta O O O Al O Ta O O O O O Al Ta O O O Al Al O Ta O O O", "tags": "000101010101000101100110101010011100000101101001111000110010110010111110122221212221221211212122211112212211221111111222222112211121212112212111111111111111111111111111", "positions_angstrom": [[4.192, 7.309, 6.147], [10.113, 2.678, 6.823], [5.676, 0.878, 5.025], [3.477, 5.059, 11.959], [7.445, 2.252, 6.53], [4.418, 7.474, 12.106], [2.158, 2.069, 6.301], [5.823, 8.265, 11.55], [2.629, 6.923, 5.919], [0.907, 2.504, 13.982], [1.363, 6.406, 8.247], [2.97, 6.698, 14.48], [7.486, 5.762, 8.481], [6.693, 7.176, 8.368], [5.198, 10.013, 5.844], [8.447, 0.284, 9.657], [8.448, 8.192, 6.28], [7.762, 5.39, 10.015], [9.919, 6.929, 10.33], [10.499, 6.681, 5.88], [5.989, 3.708, 5.157], [2.943, 2.777, 10.807], [0.958, 8.879, 9.437], [3.377, 1.341, 7.097], [1.055, 1.116, 10.245], [1.363, 6.176, 6.62], [7.045, 0.218, 12.201], [5.959, 2.256, 5.907], [5.246, 2.609, 17.437], [1.162, 3.162, 6.983], [6.44, 9.789, 6.865], [8.86, 5.611, 12.378], [0.904, 7.244, 9.627], [9.587, 10.286, 10.669], [8.837, 1.728, 7.128], [5.156, 6.067, 5.787], [8.263, 9.516, 8.683], [6.666, 4.734, 7.527], [5.213, 7.354, 8.985], [1.534, 9.886, 13.502], [4.788, 8.552, 5.241], [3.001, 9.399, 13.93], [4.576, 6.136, 9.851], [4.737, 2.256, 7.007], [4.58, 2.931, 12.906], [1.644, 3.34, 8.538], [6.424, 5.077, 5.933], [6.034, 2.816, 13.566], [6.583, 7.826, 17.928], [1.273, 1.005, 13.554], [10.785, 9.304, 14.381], [8.926, 6.031, 7.798], [8.643, 1.626, 8.735], [3.774, 10.405, 6.513], [3.234, 3.506, 12.232], [8.502, 6.435, 11.051], [4.245, 7.67, 7.744], [7.83, 5.786, 5.432], [5.338, 8.575, 10.025], [1.404, 4.589, 6.296], [1.314, 9.522, 11.92], [0.672, 10.061, 10.554], [8.938, 6.659, 6.287], [8.978, 0.225, 6.515], [7.191, 0.49, 10.617], [2.813, 1.052, 8.594], [2.102, 6.874, 10.682], [2.112, 2.129, 9.58], [9.954, 3.099, 13.402], [3.576, 6.397, 11.122], [7.301, 7.531, 11.434], [8.029, 9.513, 7.073], [10.39, 0.876, 18.031], [10.21, 2.085, 23.627], [4.962, 9.918, 22.526], [1.464, 8.479, 24.051], [6.711, 2.083, 23.628], [8.908, 9.77, 14.817], [10.21, 7.334, 23.626], [5.015, 10.002, 20.459], [3.212, 8.802, 22.234], [8.46, 9.921, 22.529], [3.212, 7.331, 23.623], [5.189, 2.206, 19.987], [1.458, 6.038, 23.993], [1.461, 4.668, 22.525], [10.005, 7.015, 20.024], [8.456, 6.041, 24.0], [3.466, 0.826, 19.886], [3.093, 10.098, 18.341], [8.462, 3.233, 24.053], [8.653, 0.964, 15.828], [6.712, 3.554, 22.238], [1.64, 7.371, 20.095], [8.462, 8.482, 24.054], [4.96, 8.479, 24.052], [8.46, 4.671, 22.528], [1.585, 10.255, 20.368], [6.358, 4.16, 16.351], [7.1, 1.527, 19.773], [1.035, 8.421, 16.937], [3.211, 3.551, 22.232], [4.959, 3.23, 24.052], [6.653, 1.087, 16.62], [8.456, 0.792, 24.002], [10.199, 0.832, 22.042], [3.318, 4.731, 18.623], [8.036, 7.534, 20.187], [1.464, 3.23, 24.051], [3.207, 0.827, 22.041], [3.49, 6.357, 19.904], [6.291, 4.714, 18.339], [5.239, 7.329, 20.08], [6.55, 8.918, 19.564], [6.505, 10.628, 18.428], [10.579, 3.605, 18.314], [8.419, 3.712, 15.772], [1.462, 9.918, 22.525], [10.21, 8.806, 22.238], [6.706, 0.831, 22.042], [1.458, 0.789, 23.995], [4.961, 4.669, 22.525], [3.208, 6.077, 22.04], [10.309, 8.862, 19.242], [4.995, 4.834, 20.438], [6.711, 7.331, 23.627], [6.705, 6.08, 22.04], [10.148, 10.837, 19.823], [0.724, 2.6, 15.578], [1.041, 4.582, 20.346], [4.962, 0.788, 23.997], [8.66, 8.052, 15.815], [6.712, 8.804, 22.238], [8.192, 10.22, 20.321], [10.199, 6.081, 22.041], [6.765, 5.921, 19.847], [9.724, 2.405, 16.854], [10.211, 3.555, 22.238], [3.211, 2.082, 23.625], [10.307, 6.847, 16.444], [4.961, 6.037, 23.996], [3.154, 7.354, 18.17], [8.578, 4.894, 20.379], [9.748, 6.306, 18.245], [8.848, 4.517, 13.968], [6.76, 9.803, 15.711], [4.516, 7.87, 16.078], [9.93, 5.717, 14.841], [9.885, 3.748, 19.967], [5.901, 7.793, 14.102], [6.521, 7.803, 15.899], [2.036, 3.427, 13.301], [8.252, 10.047, 13.024], [4.496, 4.924, 16.048], [7.779, 2.291, 17.905], [6.839, 1.684, 12.796], [4.818, 3.607, 18.873], [3.291, 6.306, 16.249], [5.798, 9.689, 12.312], [1.524, 5.748, 16.669], [5.986, 2.374, 15.13], [1.77, 3.868, 18.828], [4.105, 8.034, 14.093], [9.045, 2.2, 20.18], [1.815, 8.754, 18.57], [7.045, 5.994, 15.904], [6.894, 4.196, 13.664], [2.489, 2.354, 19.226]]}, "run_times": ["melt and quench of 2 cells with the learned potential PET-MAD, 64 runs (168 atoms): 2,241 to 5,120 s each on 4 vCPUs (AMD EPYC, Intel Xeon).", "r²SCAN relaxation, 128 runs (168 atoms): 85 to 1,260 s each on 16 vCPUs (AMD EPYC, Intel Xeon).", "HSE06 single point, 3 runs (168 atoms): 426 to 1,190 s each on 16 vCPUs (AMD EPYC, Intel Xeon)."]}